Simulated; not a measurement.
{"formula": "TlAgSnF6", "space_group": "P312", "property": "band gap under pressure", "method": {"name": "r²SCAN, from cells of slightly less and more volume with the shape and atoms relaxed, at 0 K", "program": "dft", "known_error": "In our tests of r²SCAN on nine mostly stiff crystals without moments, the gap's dE/d ln V was on average 1.0 eV from the measured one and its dE/dP 7 meV per GPa, though a soft crystal's error per GPa can be many times that."}, "notes": ["The slopes leave out spin–orbit coupling, which can change them.", "The remaining notes are on the crystal's structure and ground state.", "r²SCAN puts Cu's and Ag's filled d levels too high, so such a compound's gap is typically 1 to 2 eV too narrow, and can close.", "With spin–orbit coupling a gap in r²SCAN is usually too narrow, so it needn't be nearer the real one than the gap without."], "caution": "Some of these results are doubtful; see the notes after them.", "structure": {"cell": {"a": 6.058, "c": 5.433}, "sites": [["Tl", "1a", 0, 0, 0], ["Ag", "1d", "1/3", "2/3", 0.5], ["Sn", "1f", "2/3", "1/3", 0.5], ["F", "6l", 0.4016, 0.0587, 0.7053]], "relaxed_in": "r²SCAN", "starting_structure": "a calculated one from the Alexandria database"}, "values": {"gap_slope_with_pressure_meV_per_GPa": 29.2, "gap_slope_with_log_volume_eV": -0.55, "least_direct_gap_slope_with_log_volume_eV": -0.8, "hydrostatic_bulk_modulus_GPa": 18.8}, "ground_state": {"method": "r²SCAN", "program": "dft", "energy_above_hull_meV_per_atom": 22, "band_gap_eV": 3.24, "band_gap_with_spin_orbit_eV": 3.09, "magnetic_order": "none"}, "notes_on_the_results": {"notes": ["With 2% less and more volume (steps of 0.02 in ln V), and the shape and atoms relaxed, the pressure changes by +0.39 and −0.37 GPa, which is a bulk modulus of 18.8 GPa. Each 1% of volume changes a by 0.00% and c by 0.99%.", "The r²SCAN gap changes by +10 meV when squeezed and by −12 meV when stretched, so dE/d ln V is −0.55 eV and dE/dP is 29.2 meV per GPa.", "The least direct gap changes by +15 meV when squeezed and by −17 meV when stretched, so its dE/d ln V is −0.80 eV and its dE/dP is 42.6 meV per GPa.", "A slope of under 1 eV in the volume is within the method's error, so even its sign is unsure."]}, "run_times": {"this_property": ["r²SCAN relaxation in a fixed cell, 5 runs (9 atoms, 252 k-points): from 6 s (1 step) to 13 s (4 steps) on 16 vCPUs (Intel Xeon), summing to 46 s.", "r²SCAN single point with band energies, 3 runs (9 atoms, bands at 41 k-points): from 15 s (80 k-points) to 16 s (4×4×4 k-mesh) on 4 vCPUs (Intel Xeon), summing to 46 s.", "Together these used 15 vCPU-minutes."]}}